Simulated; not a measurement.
{"series": "Core levels after adsorption of MoO2Cl2 on Ge(100)", "what_changes": "how the surface is ended", "about": "These values are gathered from the members' own records, and the series may have further members that aren't given here. A pair of members is compared in the methods that have both. The methods disagree on it if two put it in opposite orders, each by more than any stated margin, and it's otherwise too close to tell if one is within that margin. Signs are counted likewise. A percentage is null where the mean size is within the margin. Agreement between methods doesn't show that they're right.", "quantities": [{"quantity": "Mo 3d5/2 binding energy from the clean face's vacuum level, in eV", "methods_and_checks": ["Plane-wave PAW DFT in VASP 6.6.1, as the difference of total energies with and without a core hole, corrected on a surface for the hole's periodic images. Each functional takes the same structure, which r²SCAN+rVV10 in our DFT code relaxed, mostly from a learned potential's proposal. Each element's binding energies are tied to one measured line, so the functionals' agreement on their size shows little, and it's their changes between members that test them. The runs have a frozen core, and on our test molecules r²SCAN's 2p shifts of Al, Si, P and S were on average 6 to 7% larger than all-electron PySCF's, by up to 0.6 eV, and some metals' were off by as large a share or more. A small shift whose initial- and final-state parts nearly cancel can be off by a larger one. A member with unlike atoms of an element gives the sort that its note names. Unless the quantity names an element, that atom can be of another element from one member to the next, as the one that binds comes first. Outside metals each face has its own zero, its vacuum level, so a change of binding energy between faces includes that of their potentials, and spectra wouldn't show it as it stands. Members can differ in their site and coverage, and their own records have the known errors."], "members": [{"member": "bare Ge(100), with buckled dimers (p(2×2))", "note": "3d5/2 of Mo in MoO2Cl2, bonded to 2 O and 2 Cl, and to Ge of the surface; its own record has a doubt; its sort is unchecked against measurements. Its energy was slow to settle, probably as electrons drifted into a level that the hole pulls down, so every functional's value may include some or all of that transfer.", "r²SCAN": 235.4, "HSE06": 235.91, "PBEsol": 235.03}, {"member": "Ge(100)-(2×1), with one OH and one H on each dimer, and every OH on the same side of the row", "note": "3d5/2 of Mo in MoO2Cl2, bonded to 2 O and 2 Cl, and to O of the surface; its own record has a doubt; its sort is unchecked against measurements. Its energy was slow to settle, probably as electrons drifted into a level that the hole pulls down, so every functional's value may include some or all of that transfer.", "r²SCAN": 236.2, "HSE06": 236.98, "PBEsol": 235.76}], "agreement": {"margin": 0.1, "all methods": {"on_each_member's_sign": {"agree": 2, "disagree": 0}, "on_each_pair's_order": {"agree": 1, "disagree": 0}}, "HSE06 against r²SCAN": {"on_each_member's_sign": {"agree": 2, "disagree": 0}, "on_each_pair's_order": {"agree": 1, "disagree": 0}, "mean_difference": 0.645, "mean_absolute_difference_as_percent_of_the_mean_size": 0.3, "mean_absolute_difference_in_changes_between_members_as_percent_of_their_mean_size": 33.8}, "PBEsol against r²SCAN": {"on_each_member's_sign": {"agree": 2, "disagree": 0}, "on_each_pair's_order": {"agree": 1, "disagree": 0}, "mean_difference": -0.405, "mean_absolute_difference_as_percent_of_the_mean_size": 0.2, "mean_absolute_difference_in_changes_between_members_as_percent_of_their_mean_size": 8.7}}}, {"quantity": "shift from free MoO2Cl2's Mo bonded to 2 O and 2 Cl, in eV", "methods_and_checks": ["Plane-wave PAW DFT in VASP 6.6.1, as the difference of total energies with and without a core hole, corrected on a surface for the hole's periodic images. Each functional takes the same structure, which r²SCAN+rVV10 in our DFT code relaxed, mostly from a learned potential's proposal. Each element's binding energies are tied to one measured line, so the functionals' agreement on their size shows little, and it's their changes between members that test them. The runs have a frozen core, and on our test molecules r²SCAN's 2p shifts of Al, Si, P and S were on average 6 to 7% larger than all-electron PySCF's, by up to 0.6 eV, and some metals' were off by as large a share or more. A small shift whose initial- and final-state parts nearly cancel can be off by a larger one. A member with unlike atoms of an element gives the sort that its note names. Unless the quantity names an element, that atom can be of another element from one member to the next, as the one that binds comes first. Outside metals each face has its own zero, its vacuum level, so a change of binding energy between faces includes that of their potentials, and spectra wouldn't show it as it stands. Members can differ in their site and coverage, and their own records have the known errors."], "members": [{"member": "bare Ge(100), with buckled dimers (p(2×2))", "note": "3d5/2 of Mo in MoO2Cl2, bonded to 2 O and 2 Cl, and to Ge of the surface; counted from free MoO2Cl2's Mo bonded to 2 O and 2 Cl; its own record has a doubt; its sort is unchecked against measurements. Its energy was slow to settle, probably as electrons drifted into a level that the hole pulls down, so every functional's value may include some or all of that transfer.", "r²SCAN": -4.22, "HSE06": -4.36, "PBEsol": -4.12}, {"member": "Ge(100)-(2×1), with one OH and one H on each dimer, and every OH on the same side of the row", "note": "3d5/2 of Mo in MoO2Cl2, bonded to 2 O and 2 Cl, and to O of the surface; counted from free MoO2Cl2's Mo bonded to 2 O and 2 Cl; its own record has a doubt; its sort is unchecked against measurements. Its energy was slow to settle, probably as electrons drifted into a level that the hole pulls down, so every functional's value may include some or all of that transfer.", "r²SCAN": -3.42, "HSE06": -3.29, "PBEsol": -3.38}], "agreement": {"margin": 0.1, "all methods": {"on_each_member's_sign": {"agree": 2, "disagree": 0}, "on_each_pair's_order": {"agree": 1, "disagree": 0}}, "HSE06 against r²SCAN": {"on_each_member's_sign": {"agree": 2, "disagree": 0}, "on_each_pair's_order": {"agree": 1, "disagree": 0}, "mean_difference": -0.005, "mean_absolute_difference_as_percent_of_the_mean_size": 3.5, "mean_absolute_difference_in_changes_between_members_as_percent_of_their_mean_size": 33.8}, "PBEsol against r²SCAN": {"on_each_member's_sign": {"agree": 2, "disagree": 0}, "on_each_pair's_order": {"agree": 1, "disagree": 0}, "mean_difference": 0.07, "mean_absolute_difference_as_percent_of_the_mean_size": 1.8, "mean_absolute_difference_in_changes_between_members_as_percent_of_their_mean_size": 7.5}}}, {"quantity": "Cl 2p3/2 binding energy from the clean face's vacuum level, in eV", "methods_and_checks": ["Plane-wave PAW DFT in VASP 6.6.1, as the difference of total energies with and without a core hole, corrected on a surface for the hole's periodic images. Each functional takes the same structure, which r²SCAN+rVV10 in our DFT code relaxed, mostly from a learned potential's proposal. Each element's binding energies are tied to one measured line, so the functionals' agreement on their size shows little, and it's their changes between members that test them. The runs have a frozen core, and on our test molecules r²SCAN's 2p shifts of Al, Si, P and S were on average 6 to 7% larger than all-electron PySCF's, by up to 0.6 eV, and some metals' were off by as large a share or more. A small shift whose initial- and final-state parts nearly cancel can be off by a larger one. A member with unlike atoms of an element gives the sort that its note names. Unless the quantity names an element, that atom can be of another element from one member to the next, as the one that binds comes first. Outside metals each face has its own zero, its vacuum level, so a change of binding energy between faces includes that of their potentials, and spectra wouldn't show it as it stands. Members can differ in their site and coverage, and their own records have the known errors."], "members": [{"member": "bare Ge(100), with buckled dimers (p(2×2))", "note": "2p3/2 of Cl in MoO2Cl2, bonded to Mo, and to Ge of the surface; its sort is unchecked against measurements", "r²SCAN": 203.84, "HSE06": 203.83, "PBEsol": 203.81}, {"member": "Ge(100)-(2×1), with one OH and one H on each dimer, and every OH on the same side of the row", "note": "2p3/2 of Cl in MoO2Cl2, bonded to Mo; its own record has a doubt; its sort is unchecked against measurements. Its energy was slow to settle, probably as electrons drifted into a level that the hole pulls down, so every functional's value may include some or all of that transfer.", "r²SCAN": 203.57, "HSE06": 203.68, "PBEsol": 203.57}], "agreement": {"margin": 0.1, "all methods": {"on_each_member's_sign": {"agree": 2, "disagree": 0}, "on_each_pair's_order": {"agree": 1, "disagree": 0}}, "HSE06 against r²SCAN": {"on_each_member's_sign": {"agree": 2, "disagree": 0}, "on_each_pair's_order": {"agree": 1, "disagree": 0}, "mean_difference": 0.05, "mean_absolute_difference_as_percent_of_the_mean_size": 0.0, "mean_absolute_difference_in_changes_between_members_as_percent_of_their_mean_size": 44.4}, "PBEsol against r²SCAN": {"on_each_member's_sign": {"agree": 2, "disagree": 0}, "on_each_pair's_order": {"agree": 1, "disagree": 0}, "mean_difference": -0.015, "mean_absolute_difference_as_percent_of_the_mean_size": 0.0, "mean_absolute_difference_in_changes_between_members_as_percent_of_their_mean_size": 11.1}}}, {"quantity": "shift from free MoO2Cl2's Cl bonded to Mo, in eV", "methods_and_checks": ["Plane-wave PAW DFT in VASP 6.6.1, as the difference of total energies with and without a core hole, corrected on a surface for the hole's periodic images. Each functional takes the same structure, which r²SCAN+rVV10 in our DFT code relaxed, mostly from a learned potential's proposal. Each element's binding energies are tied to one measured line, so the functionals' agreement on their size shows little, and it's their changes between members that test them. The runs have a frozen core, and on our test molecules r²SCAN's 2p shifts of Al, Si, P and S were on average 6 to 7% larger than all-electron PySCF's, by up to 0.6 eV, and some metals' were off by as large a share or more. A small shift whose initial- and final-state parts nearly cancel can be off by a larger one. A member with unlike atoms of an element gives the sort that its note names. Unless the quantity names an element, that atom can be of another element from one member to the next, as the one that binds comes first. Outside metals each face has its own zero, its vacuum level, so a change of binding energy between faces includes that of their potentials, and spectra wouldn't show it as it stands. Members can differ in their site and coverage, and their own records have the known errors."], "members": [{"member": "bare Ge(100), with buckled dimers (p(2×2))", "note": "2p3/2 of Cl in MoO2Cl2, bonded to Mo, and to Ge of the surface; counted from free MoO2Cl2's Cl bonded to Mo; its sort is unchecked against measurements", "r²SCAN": -2.71, "HSE06": -2.76, "PBEsol": -2.76}, {"member": "Ge(100)-(2×1), with one OH and one H on each dimer, and every OH on the same side of the row", "note": "2p3/2 of Cl in MoO2Cl2, bonded to Mo; counted from free MoO2Cl2's Cl bonded to Mo; its own record has a doubt; its sort is unchecked against measurements. Its energy was slow to settle, probably as electrons drifted into a level that the hole pulls down, so every functional's value may include some or all of that transfer.", "r²SCAN": -2.97, "HSE06": -2.91, "PBEsol": -3.0}], "agreement": {"margin": 0.1, "all methods": {"on_each_member's_sign": {"agree": 2, "disagree": 0}, "on_each_pair's_order": {"agree": 1, "disagree": 0}}, "HSE06 against r²SCAN": {"on_each_member's_sign": {"agree": 2, "disagree": 0}, "on_each_pair's_order": {"agree": 1, "disagree": 0}, "mean_difference": 0.005, "mean_absolute_difference_as_percent_of_the_mean_size": 1.9, "mean_absolute_difference_in_changes_between_members_as_percent_of_their_mean_size": 42.3}, "PBEsol against r²SCAN": {"on_each_member's_sign": {"agree": 2, "disagree": 0}, "on_each_pair's_order": {"agree": 1, "disagree": 0}, "mean_difference": -0.04, "mean_absolute_difference_as_percent_of_the_mean_size": 1.4, "mean_absolute_difference_in_changes_between_members_as_percent_of_their_mean_size": 7.7}}}, {"quantity": "O 1s binding energy from the clean face's vacuum level, in eV", "methods_and_checks": ["Plane-wave PAW DFT in VASP 6.6.1, as the difference of total energies with and without a core hole, corrected on a surface for the hole's periodic images. Each functional takes the same structure, which r²SCAN+rVV10 in our DFT code relaxed, mostly from a learned potential's proposal. Each element's binding energies are tied to one measured line, so the functionals' agreement on their size shows little, and it's their changes between members that test them. The runs have a frozen core, and on our test molecules r²SCAN's 2p shifts of Al, Si, P and S were on average 6 to 7% larger than all-electron PySCF's, by up to 0.6 eV, and some metals' were off by as large a share or more. A small shift whose initial- and final-state parts nearly cancel can be off by a larger one. A member with unlike atoms of an element gives the sort that its note names. Unless the quantity names an element, that atom can be of another element from one member to the next, as the one that binds comes first. Outside metals each face has its own zero, its vacuum level, so a change of binding energy between faces includes that of their potentials, and spectra wouldn't show it as it stands. Members can differ in their site and coverage, and their own records have the known errors."], "members": [{"member": "bare Ge(100), with buckled dimers (p(2×2))", "note": "1s of O in MoO2Cl2, bonded to Mo, and to Ge of the surface; its own record has a doubt; its sort is unchecked against measurements. Its energy was slow to settle, probably as electrons drifted into a level that the hole pulls down, so every functional's value may include some or all of that transfer.", "r²SCAN": 535.6, "HSE06": 535.53, "PBEsol": 535.72}, {"member": "Ge(100)-(2×1), with one OH and one H on each dimer, and every OH on the same side of the row", "note": "1s of O in MoO2Cl2, bonded to Mo; its own record has a doubt; its sort is unchecked against measurements. Its energy was slow to settle, probably as electrons drifted into a level that the hole pulls down, so every functional's value may include some or all of that transfer. Its values, but for PBEsol's, are from a second start, which stops sooner, with less transfer of electrons, and where a transfer is real the first may be the better.", "HSE06": 535.88, "PBEsol": 535.83}]}, {"quantity": "shift from free MoO2Cl2's O bonded to Mo, in eV", "methods_and_checks": ["Plane-wave PAW DFT in VASP 6.6.1, as the difference of total energies with and without a core hole, corrected on a surface for the hole's periodic images. Each functional takes the same structure, which r²SCAN+rVV10 in our DFT code relaxed, mostly from a learned potential's proposal. Each element's binding energies are tied to one measured line, so the functionals' agreement on their size shows little, and it's their changes between members that test them. The runs have a frozen core, and on our test molecules r²SCAN's 2p shifts of Al, Si, P and S were on average 6 to 7% larger than all-electron PySCF's, by up to 0.6 eV, and some metals' were off by as large a share or more. A small shift whose initial- and final-state parts nearly cancel can be off by a larger one. A member with unlike atoms of an element gives the sort that its note names. Unless the quantity names an element, that atom can be of another element from one member to the next, as the one that binds comes first. Outside metals each face has its own zero, its vacuum level, so a change of binding energy between faces includes that of their potentials, and spectra wouldn't show it as it stands. Members can differ in their site and coverage, and their own records have the known errors."], "members": [{"member": "bare Ge(100), with buckled dimers (p(2×2))", "note": "1s of O in MoO2Cl2, bonded to Mo, and to Ge of the surface; counted from free MoO2Cl2's O bonded to Mo; its own record has a doubt; its sort is unchecked against measurements. Its energy was slow to settle, probably as electrons drifted into a level that the hole pulls down, so every functional's value may include some or all of that transfer.", "r²SCAN": -2.8, "HSE06": -2.91, "PBEsol": -2.75}, {"member": "Ge(100)-(2×1), with one OH and one H on each dimer, and every OH on the same side of the row", "note": "1s of O in MoO2Cl2, bonded to Mo; counted from free MoO2Cl2's O bonded to Mo; its own record has a doubt; its sort is unchecked against measurements. Its energy was slow to settle, probably as electrons drifted into a level that the hole pulls down, so every functional's value may include some or all of that transfer. Its values, but for PBEsol's, are from a second start, which stops sooner, with less transfer of electrons, and where a transfer is real the first may be the better.", "PBEsol": -2.64}]}]}